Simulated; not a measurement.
{"formula": "C10H9AuBrNS", "space_group": "P-1", "property": "relaxed structure and formation energy", "method": {"name": "r²SCAN+rVV10", "program": "dft", "known_error": "On molecular and organic crystals with hydrogen in our tests, none with a Hubbard U, it put 14 formation energies 0.1 eV per atom below their measured enthalpies, and made volumes 5% too small, on average. Its competing phases and elements may have used any of our builds. Put on one zero, their energies agreed within 0.13 meV per atom in nine of ten, but about one magnetic run in fifty ended in another state."}, "notes": ["The values with spin–orbit coupling rest on a further run, with no atom moved. All the others leave it out.", "The hull is built from a list of measured and predicted phases of these elements, in the same method. Most of those were relaxed by a learned potential and then loosely by DFT, which in a few left the potential's cell as it was.", "In our tests the cohesive energies of 22 transition metals missed by 0.4 eV per atom on average, and a compound carries its elements' errors in proportion.", "The formation energy leaves out zero-point energy, which matters with so much hydrogen.", "The cohesive energy is relative to free atoms, and not to free molecules.", "An organic compound can lie far above the hull and still keep, since its bonds change only over high barriers.", "The groups are judged by their atoms' distances, and leave out bonds to metals.", "A label such as H1 counts that element's sites, in the structure's order.", "Our list of phases has no other structure of this formula, so none was compared.", "In a crystal of molecules, the gap in r²SCAN+rVV10 was typically 35 to 45% narrower than by G₀W₀ in our tests."], "caution": "Some of these results are doubtful; see the notes after them.", "structure": {"cell": {"a": 7.678, "b": 7.856, "c": 9.624, "alpha": 97.52, "beta": 94.46, "gamma": 110.45}, "sites": [["N", "2i", 0.0569, 0.3121, 0.1644], ["H", "2i", 0.0399, 0.8425, 0.6773], ["H", "2i", 0.0614, 0.8437, 0.3075], ["H", "2i", 0.071, 0.4582, 0.664], ["H", "2i", 0.1504, 0.3692, 0.3783], ["H", "2i", 0.2796, -0.0136, 0.8451], ["H", "2i", 0.3301, 0.8272, 0.5965], ["H", "2i", 0.3713, 0.6069, 0.5841], ["H", "2i", 0.3537, 0.1028, 0.2995], ["H", "2i", 0.4613, 0.1745, 0.0711], ["Au", "2i", 0.4279, 0.6176, 0.2597], ["C", "2i", 0.0159, 0.3022, 0.3109], ["C", "2i", 0.0059, 0.7673, 0.0798], ["C", "2i", 0.0673, 0.8069, 0.9502], ["C", "2i", 0.109, 0.8722, 0.2071], ["C", "2i", 0.1177, 0.6032, 0.6541], ["C", "2i", 0.2099, 0.4386, 0.132], ["C", "2i", 0.2323, 0.9535, 0.9449], ["C", "2i", 0.2817, 0.6837, 0.6099], ["C", "2i", 0.2731, 1.0182, 0.2014], ["C", "2i", 0.3332, 0.0586, 0.0721], ["S", "2i", 0.2066, 0.4181, 0.9523], ["Br", "2i", 0.2909, 0.1758, 0.5889]], "relaxed_in": "r²SCAN+rVV10", "before_relaxation": {"source": "a measured one from the Crystallography Open Database", "space_group": "P-1", "cell": {"a": 7.999, "b": 8.004, "c": 9.521, "alpha": 92.44, "beta": 94.83, "gamma": 112.46}, "sites": [["N", "2i", 0.0486, 0.2817, 0.1511], ["H", "2i", 0.0598, 0.8845, 0.6951], ["H", "2i", 0.061, 0.8057, 0.3085], ["H", "2i", 0.0626, 0.5292, 0.6593], ["H", "2i", 0.1196, 0.2849, 0.3624], ["H", "2i", 0.2821, 0.0057, 0.8754], ["H", "2i", 0.314, 0.858, 0.5946], ["H", "2i", 0.3287, 0.6612, 0.5746], ["H", "2i", 0.3394, 0.0485, 0.3046], ["H", "2i", 0.4513, 0.1491, 0.0919], ["Au", "2i", 0.412, 0.5733, 0.2504], ["C", "2i", 0.0059, 0.246, 0.2993], ["C", "2i", 0.0084, 0.7595, 0.0924], ["C", "2i", 0.0746, 0.8211, 0.9639], ["C", "2i", 0.1057, 0.8448, 0.2224], ["C", "2i", 0.1073, 0.6553, 0.6529], ["C", "2i", 0.1972, 0.412, 0.1207], ["C", "2i", 0.2386, 0.9655, 0.9616], ["C", "2i", 0.265, 0.7321, 0.6026], ["C", "2i", 0.2709, 0.9897, 0.2188], ["C", "2i", 0.3389, 0.051, 0.0908], ["S", "2i", 0.2015, 0.4198, 0.9425], ["Br", "2i", 0.3216, 0.2376, 0.6018]]}}, "values": {"formation_energy_eV_per_atom": 0.011, "energy_above_hull_meV_per_atom": 246, "cohesive_energy_eV_per_atom": 4.83, "band_gap_eV": 3.16, "gap_is_direct": false, "least_direct_gap_eV": 3.18, "density_g_per_cm3": 2.81, "volume_Å3_per_atom": 11.62, "magnetic_order": "none", "formation_energy_with_spin_orbit_eV_per_atom": 0.013, "band_gap_with_spin_orbit_eV": 3.08, "least_direct_gap_with_spin_orbit_eV": 3.1, "covalent_groups_of_non_metals_per_formula_unit": {"C10H9NS": 1}, "dimensions_of_bonding": 0, "is_polar": false, "nearest_neighbours_Å": {"H–C": 1.08, "C–C": 1.33, "N–C": 1.34, "C–S": 1.71, "Au–C": 1.97, "Au–Br": 2.42}, "neighbours": {"N": "3 C (1 at 1.34, 1 at 1.39 and 1 at 1.47 Å)", "H1, H2, H3, H4, H5, H6, H7, H8 and H9": "1 C at 1.08 to 1.09 Å", "Au": "1 C at 1.97 Å and 1 Br at 2.42 Å (C–Au–Br 176°)", "C1": "2 H at 1.09 Å (108° apart), 1 N at 1.47 Å and 1 C at 1.50 Å (N–C–C 111°)", "C2": "2 C at 1.39 and 1.40 Å (121° apart) and 1 S at 1.74 Å", "C3": "2 C at 1.39 and 1.40 Å and 1 N at 1.39 Å", "C4, C7, C9 and C10": "1 H at 1.08 Å and 2 C at 1.39 to 1.40 Å (C–C–C 118 to 121°)", "C5": "1 H at 1.09 Å and 2 C at 1.33 and 1.50 Å (C–C–C 124°)", "C6": "1 N at 1.34 Å, 1 S at 1.71 Å (N–C–S 110°) and 1 Au at 1.97 Å", "C8": "2 H at 1.09 Å (118° apart) and 1 C at 1.33 Å", "S": "2 C at 1.71 and 1.74 Å (93° apart)", "Br": "1 Au at 2.42 Å"}, "lowest_mixture_of_other_formulas": [{"formula": "C", "share_of_atoms": 0.38}, {"formula": "CH4", "space_group": "I-43m", "share_of_atoms": 0.272, "formation_energy_eV_per_atom": -0.258, "structure_is_from": "the Materials Project"}, {"formula": "NH4Br", "space_group": "P-43m", "share_of_atoms": 0.261, "formation_energy_eV_per_atom": -0.6, "structure_is_from": "the Materials Project"}, {"formula": "AuS", "space_group": "C2/m", "share_of_atoms": 0.087, "formation_energy_eV_per_atom": -0.089, "structure_is_from": "our own calculations"}], "energy_above_that_mixture_meV_per_atom": 246}, "measured": ["Measured at 223 K: a = 7.999 Å, b = 8.004 Å, c = 9.521 Å, α = 92.44°, β = 94.83° and γ = 112.46° (Han et al., Dalton Transactions, 2009; COD 7002060). The relaxed volume is 4.5% smaller. In the measured cell, the relaxed fractional coordinates put the farthest atom 0.65 Å from its measured place.", "Measured: volume 12.16 Å³/atom (223 K, diffraction)."], "notes_on_the_results": {"notes": ["DFT reaches this structure both by itself and after a learned potential has taken the relaxation's first steps. No distortion of lower symmetry was looked for, except any that an order of spins or orbitals brings, so the crystal may be unstable against one.", "The crystal's relaxation moved far from the starting structure.", "The strongest bonds, judged by their lengths, form separate AuC₁₀NH₉SBr groups, and the shortest contact between those is H–H at 2.29 Å. Between atoms other than H it is C–C at 3.25 Å.", "The formation energy is relative to N₂ molecules, H₂ molecules, fcc Au, graphite, orthorhombic S₈ and solid Br₂.", "No moments survive from a start with parallel spins.", "The band gap is indirect, from a point near k = (0.29, −0.5, 0.17) to a point near k = (0.32, −0.52, 0.39). At their nearest, the two edges' k-points lie 0.15 Å⁻¹ apart. The least direct gap lies at a point near k = (0.28, −0.49, 0.33). Here k is in the reciprocal axes of the conventional cell."]}, "run_times": {"relaxation_and_ground_state": ["The learned potential PET-MAD, first guess at the structure, which DFT may not use (46 atoms): 28 s on 4 vCPUs (AMD EPYC).", "r²SCAN+rVV10 single point, 3 runs (46 atoms): from 7 s (18 k-points) to 18 s (3×3×3 k-mesh, spin-polarised) on 16 vCPUs (AMD EPYC), summing to 36 s.", "r²SCAN+rVV10 relaxation, 7 runs (46 atoms): from 10 s (18 k-points, 2 steps) to 62 s (3×3×3 k-mesh, 18 steps) on 16 vCPUs, summing to 3.0 min.", "r²SCAN+rVV10 single point with band energies, 3 runs (46 atoms, 18 k-points): from 11 s (bands at 45 k-points) to 20 s (bands at 108 k-points) on 16 vCPUs (AMD EPYC), summing to 45 s.", "r²SCAN+rVV10+SOC single point with band energies (46 atoms, 18 k-points, bands at 15 k-points): 23 s on 16 vCPUs (AMD EPYC).", "Together these used 78 vCPU-minutes."]}}